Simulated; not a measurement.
{"material": "amorphous La₀.₅Ta₀.₅O₁.₂₂N₀.₅₂ on 3C-SiC", "family": "amorphous insulators on silicon, germanium and other cubic channels", "design": {"channel": "3C-SiC", "host": "Ta", "guest": "La", "share": 0.5, "nitrogen": 0.3}, "what": "one periodic stack of amorphous La₀.₅Ta₀.₅O₁.₂₂N₀.₅₂ and 3C-SiC(001), with two interfaces", "formula": "La14Ta14C60N20O46Si70", "method": "A stack is periodic, with two abrupt interfaces on 3C-SiC(001), and has no native oxide, interlayer, hydrogen or fixed charge. Both of the channel's faces end in Si. The insulator has just enough extra anions to take the electrons of the faces' cut bonds. The insulator was melted and quenched between the faces by the learned potential PET-MAD, with every mass set to 25 u, under restraints that keep the channel whole, its back bonds free of anions, the anions apart and the film unpolarised. Then r²SCAN relaxed it for up to about eight steps at one k-point, with the channel's inner planes held, and lined up the two sides by the potentials at their atoms. The insulator's edges are medians over 6 cells of the glass alone, which PET-MAD quenched and r²SCAN relaxed. They are from PBE0 with 1/ε∞ of exact exchange, in one snapshot of PET-MAD's zero-point and 300 K vibrations. The channel's edges are HSE06's at r²SCAN's lattice, with the valence edge raised as spin–orbit coupling raises r²SCAN's. The code is our DFT code, but for the channel's lattice and spin–orbit shift and the glass's ε∞, which are VASP's.", "check_against_measurements": {"summary": "This method failed its check, against internal photoemission from one group on 12 channels and photoemission from seven groups on silicon. Between channels, a change in the insulator's conduction edge over the channel's valence edge was 0.68 eV off (root mean square), where 0.5 was allowed and predicting no change gives 0.70. A change of insulator was 0.69 eV off for electrons, against 0.64, and 0.87 for holes, against 0.92. Without silica, both were about twice as far off as predicting no change. Against internal photoemission, the conduction edges of insulators other than silica lay 0.5 eV too low on silicon, on average, and 0.5 eV too high on germanium. Barriers for holes were 0.7 eV too high on average, and Al₂O₃'s and HfO₂'s on silicon 0.9 to 2.3 eV too high. Nine of the alloy channels weren't compared, SiGe among them. The channel's gap, which the barrier for electrons subtracts, is unchecked, as are the density, the permittivity and the bonds.", "properties": {}}, "caveats": ["The potential feels no long-range field, and it sets where the ions near the interface end up, and so the interface's dipole. Melting eight pairs again in r²SCAN moved their mean barriers by up to 0.7 eV, and the standard errors leave that out.", "A stack has a gap if r²SCAN gives it over 0.3 eV at its one k-point. The others are averaged in, and the mean is unsound if they are the majority.", "By our own rule, a cell is partly crystallised if its cations' strongest Bragg peak is over half a perfect crystal's. Glassy ones have 0.15 to 0.4 of it, and some lie between.", "The hybrid's gaps of these glasses can miss those of real films by about 2 eV either way. Silica's is 9.9 eV against a measured 8.9 (Afanas'ev and Stesmans, 2000)."], "this_stack": {"electron_barrier_ev": 0.766, "hole_barrier_ev": 1.257, "r2scan_gap_at_one_k_point_ev": 2.055}, "mean_of_all_stacks": {"electron_barrier_ev": 1.089, "hole_barrier_ev": 0.935, "percent_with_a_gap": 100.0}, "partly_crystallised": false, "strongest_bragg_peak_of_the_cations": 0.242, "mean_atom_of_the_channel_faces": {"bonds_to_insulator_anions": 2.0, "bonds_to_insulator_cations": 0.0, "bonds_along_the_face": 0.0, "share_with_under_four_bonds": 0.0}, "largest_force_left_ev_angstrom": 0.058, "quench_ps": 13.8, "structure_from_learned_potential": {"lattice_angstrom": [[8.708, 4.354, 0.0], [-4.354, 8.708, 0.0], [0.0, 0.0, 30.218]], "sites_fractional": [["Si", 0.9951, 0.9988, 0.431], ["Si", 0.2982, 0.1024, 0.4321], ["Si", 0.1657, 0.3876, 0.4355], ["Si", 0.5314, 0.5127, 0.4357], ["Si", 0.4023, 0.7983, 0.4352], ["Si", 0.6958, 0.9, 0.4318], ["Si", 0.5902, 0.1997, 0.4345], ["Si", 0.8692, 0.2928, 0.4302], ["Si", 0.8237, 0.6067, 0.431], ["Si", 0.1035, 0.7025, 0.4365], ["C", 0.2411, 0.251, 0.3978], ["C", 0.3482, 0.949, 0.3978], ["C", 0.4564, 0.6498, 0.3988], ["C", 0.5485, 0.3544, 0.3986], ["C", 0.6465, 0.0512, 0.3971], ["C", 0.7544, 0.7527, 0.3962], ["C", 0.8484, 0.4502, 0.395], ["C", 0.941, 0.1468, 0.3961], ["C", 0.0515, 0.8496, 0.3975], ["C", 0.1474, 0.5466, 0.3997], ["Si", 0.0949, 0.1987, 0.3601], ["Si", 0.2006, 0.8994, 0.3609], ["Si", 0.3014, 0.5971, 0.3626], ["Si", 0.3969, 0.3033, 0.3618], ["Si", 0.4977, 0.9996, 0.3608], ["Si", 0.6026, 0.7008, 0.3605], ["Si", 0.6975, 0.401, 0.3599], ["Si", 0.7944, 0.0978, 0.3597], ["Si", 0.9024, 0.8012, 0.3601], ["Si", 0.0004, 0.499, 0.3603], ["C", 0.15, 0.05, 0.3242], ["C", 0.45, 0.15, 0.3242], ["C", 0.35, 0.45, 0.3242], ["C", 0.65, 0.55, 0.3242], ["C", 0.55, 0.85, 0.3242], ["C", 0.85, 0.95, 0.3242], ["C", 0.75, 0.25, 0.3242], ["C", 0.05, 0.35, 0.3242], ["C", 0.95, 0.65, 0.3242], ["C", 0.25, 0.75, 0.3242], ["Si", 0.0, 0.0, 0.2882], ["Si", 0.3, 0.1, 0.2882], ["Si", 0.2, 0.4, 0.2882], ["Si", 0.5, 0.5, 0.2882], ["Si", 0.4, 0.8, 0.2882], ["Si", 0.7, 0.9, 0.2882], ["Si", 0.6, 0.2, 0.2882], ["Si", 0.9, 0.3, 0.2882], ["Si", 0.8, 0.6, 0.2882], ["Si", 0.1, 0.7, 0.2882], ["C", 0.25, 0.25, 0.2522], ["C", 0.35, 0.95, 0.2522], ["C", 0.45, 0.65, 0.2522], ["C", 0.55, 0.35, 0.2522], ["C", 0.65, 0.05, 0.2522], ["C", 0.75, 0.75, 0.2522], ["C", 0.85, 0.45, 0.2522], ["C", 0.95, 0.15, 0.2522], ["C", 0.05, 0.85, 0.2522], ["C", 0.15, 0.55, 0.2522], ["Si", 0.1, 0.2, 0.2161], ["Si", 0.2, 0.9, 0.2161], ["Si", 0.3, 0.6, 0.2161], ["Si", 0.4, 0.3, 0.2161], ["Si", 0.5, 1.0, 0.2161], ["Si", 0.6, 0.7, 0.2161], ["Si", 0.7, 0.4, 0.2161], ["Si", 0.8, 0.1, 0.2161], ["Si", 0.9, 0.8, 0.2161], ["Si", 1.0, 0.5, 0.2161], ["C", 0.15, 0.05, 0.1801], ["C", 0.45, 0.15, 0.1801], ["C", 0.35, 0.45, 0.1801], ["C", 0.65, 0.55, 0.1801], ["C", 0.55, 0.85, 0.1801], ["C", 0.85, 0.95, 0.1801], ["C", 0.75, 0.25, 0.1801], ["C", 0.05, 0.35, 0.1801], ["C", 0.95, 0.65, 0.1801], ["C", 0.25, 0.75, 0.1801], ["Si", 0.0, 0.0, 0.1441], ["Si", 0.3, 0.1, 0.1441], ["Si", 0.2, 0.4, 0.1441], ["Si", 0.5, 0.5, 0.1441], ["Si", 0.4, 0.8, 0.1441], ["Si", 0.7, 0.9, 0.1441], ["Si", 0.6, 0.2, 0.1441], ["Si", 0.9, 0.3, 0.1441], ["Si", 0.8, 0.6, 0.1441], ["Si", 0.1, 0.7, 0.1441], ["C", 0.25, 0.25, 0.1081], ["C", 0.35, 0.95, 0.1081], ["C", 0.45, 0.65, 0.1081], ["C", 0.55, 0.35, 0.1081], ["C", 0.65, 0.05, 0.1081], ["C", 0.75, 0.75, 0.1081], ["C", 0.85, 0.45, 0.1081], ["C", 0.95, 0.15, 0.1081], ["C", 0.05, 0.85, 0.1081], ["C", 0.15, 0.55, 0.1081], ["Si", 0.103, 0.1965, 0.073], ["Si", 0.2009, 0.8982, 0.0724], ["Si", 0.2996, 0.6009, 0.0724], ["Si", 0.3982, 0.3028, 0.0726], ["Si", 0.4991, 0.0043, 0.0724], ["Si", 0.6032, 0.7032, 0.0712], ["Si", 0.701, 0.4014, 0.0729], ["Si", 0.7983, 0.098, 0.0725], ["Si", 0.8957, 0.7963, 0.0704], ["Si", 0.0006, 0.4974, 0.0721], ["C", 0.152, 0.0465, 0.0358], ["C", 0.4493, 0.1567, 0.036], ["C", 0.3486, 0.4526, 0.0364], ["C", 0.6545, 0.5517, 0.035], ["C", 0.5495, 0.8568, 0.0356], ["C", 0.8432, 0.9479, 0.0335], ["C", 0.75, 0.2498, 0.0379], ["C", 0.0558, 0.3441, 0.0376], ["C", 0.947, 0.6442, 0.0339], ["C", 0.2504, 0.7497, 0.0355], ["Si", 0.0011, 0.9911, 0.0015], ["Si", 0.302, 0.1002, 0.0008], ["Si", 0.1987, 0.4046, 0.0001], ["Si", 0.4986, 0.5044, 0.0023], ["Si", 0.4017, 0.8013, 0.0013], ["Si", 0.6826, 0.9293, 0.9965], ["Si", 0.5959, 0.2271, 0.001], ["Si", 0.9088, 0.2782, 0.0052], ["Si", 0.809, 0.5659, 0.9962], ["Si", 0.101, 0.6947, 0.0001], ["Ta", 0.3334, 0.0034, 0.686], ["O", 0.0376, 0.8405, 0.558], ["N", 0.5236, 0.0024, 0.7055], ["O", 0.9394, 0.6296, 0.6184], ["Ta", 0.4527, 0.4409, 0.7411], ["O", 0.2443, 0.6336, 0.6098], ["La", 0.9916, 0.5267, 0.9048], ["N", 0.7944, 0.3769, 0.8664], ["O", 0.8685, 0.4118, 0.9757], ["Ta", 0.8538, 0.844, 0.8538], ["N", 0.2531, 0.2502, 0.9701], ["O", 0.9634, 0.3926, 0.6581], ["O", 0.01, 0.3353, 0.4575], ["O", 0.9474, 0.1668, 0.5938], ["N", 0.1135, 0.6199, 0.6892], ["N", 0.8239, 0.0378, 0.8723], ["O", 0.973, 0.1382, 0.7018], ["La", 0.6503, 0.4045, 0.5301], ["O", 0.457, 0.4088, 0.585], ["La", 0.4753, 0.9966, 0.5242], ["N", 0.5565, 0.3712, 0.9695], ["O", 0.6689, 0.8516, 0.9503], ["O", 0.3468, 0.8185, 0.5556], ["O", 0.011, 0.7301, 0.8639], ["La", 0.2894, 0.5844, 0.5265], ["O", 0.7085, 0.1126, 0.6566], ["O", 0.4887, 0.9491, 0.816], ["O", 0.7341, 0.3556, 0.6084], ["Ta", 0.9456, 0.0169, 0.7505], ["O", 0.357, 0.9513, 0.9742], ["O", 0.229, 0.3869, 0.4851], ["N", 0.5564, 0.8506, 0.4652], ["N", 0.7342, 0.2527, 0.4657], ["O", 0.9962, 0.5223, 0.7767], ["N", 0.8559, 0.8445, 0.793], ["O", 0.6841, 0.6121, 0.5623], ["La", 0.5764, 0.9841, 0.8948], ["La", 0.0988, 0.7282, 0.7779], ["O", 0.4215, 0.5883, 0.6933], ["Ta", 0.6275, 0.1842, 0.7203], ["O", 0.7766, 0.3112, 0.7136], ["La", 0.3348, 0.1088, 0.7981], ["Ta", 0.9145, 0.7147, 0.6788], ["O", 0.7887, 0.6178, 0.9453], ["O", 0.7442, 0.053, 0.7523], ["O", 0.095, 0.4446, 0.5628], ["Ta", 0.9074, 0.2187, 0.8562], ["O", 0.9304, 0.2243, 0.7945], ["Ta", 0.8516, 0.2407, 0.6399], ["La", 0.6042, 0.5122, 0.9018], ["N", 0.0839, 0.2846, 0.8822], ["Ta", 0.2696, 0.2789, 0.9051], ["N", 0.1425, 0.5474, 0.9701], ["La", 0.6149, 0.8354, 0.7632], ["La", 0.7818, 0.4498, 0.7787], ["Ta", 0.2787, 0.7079, 0.6705], ["O", 0.8492, 0.9486, 0.4604], ["La", 0.63, 0.5766, 0.6374], ["O", 0.4539, 0.6538, 0.9749], ["O", 0.2636, 0.1403, 0.721], ["O", 0.6499, 0.958, 0.5753], ["O", 0.7867, 0.6087, 0.7091], ["N", 0.4408, 0.1504, 0.4635], ["N", 0.5342, 0.2729, 0.769], ["O", 0.1396, 0.0578, 0.4596], ["N", 0.205, 0.8949, 0.6454], ["N", 0.7594, 0.815, 0.6498], ["Ta", 0.0954, 0.5016, 0.6219], ["O", 0.407, 0.0999, 0.6305], ["O", 0.2384, 0.0765, 0.557], ["O", 0.0492, 0.8453, 0.9754], ["O", 0.6861, 0.5579, 0.4594], ["N", 0.5107, 0.3386, 0.6829], ["O", 0.953, 0.1383, 0.9767], ["O", 0.5584, 0.5698, 0.7738], ["Ta", 0.619, 0.9354, 0.6374], ["N", 0.9542, 0.6575, 0.4663], ["N", 0.9787, 0.8539, 0.7175], ["O", 0.6837, 0.757, 0.8644], ["O", 0.3047, 0.835, 0.7233], ["N", 0.2235, 0.3624, 0.6492], ["O", 0.6389, 0.0866, 0.9735], ["O", 0.3686, 0.1362, 0.8791], ["La", 0.0862, 0.3473, 0.7242], ["O", 0.281, 0.4223, 0.7651], ["O", 0.366, 0.4356, 0.8913], ["Ta", 0.3965, 0.2995, 0.6332], ["Ta", 0.198, 0.9049, 0.582], ["O", 0.4757, 0.8011, 0.6423], ["O", 0.1072, 0.9972, 0.7875], ["La", 0.0794, 0.2297, 0.528], ["La", 0.827, 0.7725, 0.5338], ["O", 0.4679, 0.4899, 0.4851], ["N", 0.2565, 0.7433, 0.4643]]}, "structure_after_r2scan": {"lattice_angstrom": [[8.708, 4.354, 0.0], [-4.354, 8.708, 0.0], [0.0, 0.0, 30.218]], "sites_fractional": [["Si", 0.9957, 0.9987, 0.4304], ["Si", 0.2994, 0.1023, 0.4312], ["Si", 0.1683, 0.3893, 0.434], ["Si", 0.5321, 0.5126, 0.4351], ["Si", 0.4035, 0.7995, 0.4339], ["Si", 0.699, 0.8993, 0.4316], ["Si", 0.5922, 0.2001, 0.4331], ["Si", 0.873, 0.2927, 0.4296], ["Si", 0.8258, 0.6079, 0.4315], ["Si", 0.1034, 0.7022, 0.4358], ["C", 0.2423, 0.2515, 0.3971], ["C", 0.3484, 0.9494, 0.3969], ["C", 0.4569, 0.649, 0.3982], ["C", 0.5487, 0.3552, 0.398], ["C", 0.6484, 0.0506, 0.3964], ["C", 0.7557, 0.7521, 0.396], ["C", 0.8501, 0.4506, 0.3949], ["C", 0.9427, 0.1468, 0.3954], ["C", 0.0523, 0.8501, 0.397], ["C", 0.1482, 0.547, 0.3987], ["Si", 0.0958, 0.199, 0.36], ["Si", 0.2007, 0.8995, 0.3608], ["Si", 0.3018, 0.5974, 0.3624], ["Si", 0.3976, 0.3035, 0.3617], ["Si", 0.4988, 0.9998, 0.3608], ["Si", 0.6035, 0.7005, 0.3607], ["Si", 0.6987, 0.4018, 0.3601], ["Si", 0.7957, 0.0978, 0.3597], ["Si", 0.9027, 0.8014, 0.3602], ["Si", 0.0008, 0.4989, 0.3602], ["C", 0.15, 0.05, 0.3242], ["C", 0.45, 0.15, 0.3242], ["C", 0.35, 0.45, 0.3242], ["C", 0.65, 0.55, 0.3242], ["C", 0.55, 0.85, 0.3242], ["C", 0.85, 0.95, 0.3242], ["C", 0.75, 0.25, 0.3242], ["C", 0.05, 0.35, 0.3242], ["C", 0.95, 0.65, 0.3242], ["C", 0.25, 0.75, 0.3242], ["Si", 0.0, 0.0, 0.2882], ["Si", 0.3, 0.1, 0.2882], ["Si", 0.2, 0.4, 0.2882], ["Si", 0.5, 0.5, 0.2882], ["Si", 0.4, 0.8, 0.2882], ["Si", 0.7, 0.9, 0.2882], ["Si", 0.6, 0.2, 0.2882], ["Si", 0.9, 0.3, 0.2882], ["Si", 0.8, 0.6, 0.2882], ["Si", 0.1, 0.7, 0.2882], ["C", 0.25, 0.25, 0.2522], ["C", 0.35, 0.95, 0.2522], ["C", 0.45, 0.65, 0.2522], ["C", 0.55, 0.35, 0.2522], ["C", 0.65, 0.05, 0.2522], ["C", 0.75, 0.75, 0.2522], ["C", 0.85, 0.45, 0.2522], ["C", 0.95, 0.15, 0.2522], ["C", 0.05, 0.85, 0.2522], ["C", 0.15, 0.55, 0.2522], ["Si", 0.1, 0.2, 0.2161], ["Si", 0.2, 0.9, 0.2161], ["Si", 0.3, 0.6, 0.2161], ["Si", 0.4, 0.3, 0.2161], ["Si", 0.5, 1.0, 0.2161], ["Si", 0.6, 0.7, 0.2161], ["Si", 0.7, 0.4, 0.2161], ["Si", 0.8, 0.1, 0.2161], ["Si", 0.9, 0.8, 0.2161], ["Si", 1.0, 0.5, 0.2161], ["C", 0.15, 0.05, 0.1801], ["C", 0.45, 0.15, 0.1801], ["C", 0.35, 0.45, 0.1801], ["C", 0.65, 0.55, 0.1801], ["C", 0.55, 0.85, 0.1801], ["C", 0.85, 0.95, 0.1801], ["C", 0.75, 0.25, 0.1801], ["C", 0.05, 0.35, 0.1801], ["C", 0.95, 0.65, 0.1801], ["C", 0.25, 0.75, 0.1801], ["Si", 0.0, 0.0, 0.1441], ["Si", 0.3, 0.1, 0.1441], ["Si", 0.2, 0.4, 0.1441], ["Si", 0.5, 0.5, 0.1441], ["Si", 0.4, 0.8, 0.1441], ["Si", 0.7, 0.9, 0.1441], ["Si", 0.6, 0.2, 0.1441], ["Si", 0.9, 0.3, 0.1441], ["Si", 0.8, 0.6, 0.1441], ["Si", 0.1, 0.7, 0.1441], ["C", 0.25, 0.25, 0.1081], ["C", 0.35, 0.95, 0.1081], ["C", 0.45, 0.65, 0.1081], ["C", 0.55, 0.35, 0.1081], ["C", 0.65, 0.05, 0.1081], ["C", 0.75, 0.75, 0.1081], ["C", 0.85, 0.45, 0.1081], ["C", 0.95, 0.15, 0.1081], ["C", 0.05, 0.85, 0.1081], ["C", 0.15, 0.55, 0.1081], ["Si", 0.1029, 0.1967, 0.0727], ["Si", 0.2009, 0.8985, 0.0721], ["Si", 0.3, 0.6008, 0.0722], ["Si", 0.3985, 0.3024, 0.0723], ["Si", 0.4996, 0.0038, 0.0721], ["Si", 0.6037, 0.7029, 0.0708], ["Si", 0.7014, 0.4013, 0.0724], ["Si", 0.7982, 0.0979, 0.0722], ["Si", 0.896, 0.7964, 0.0702], ["Si", 0.0005, 0.4972, 0.0718], ["C", 0.1518, 0.0468, 0.0355], ["C", 0.4495, 0.156, 0.0357], ["C", 0.3493, 0.4525, 0.0362], ["C", 0.6554, 0.5517, 0.034], ["C", 0.5506, 0.8566, 0.035], ["C", 0.8438, 0.9478, 0.0332], ["C", 0.7504, 0.2497, 0.0374], ["C", 0.055, 0.3439, 0.0371], ["C", 0.9477, 0.6441, 0.0333], ["C", 0.251, 0.7497, 0.0354], ["Si", 0.0014, 0.9913, 0.0012], ["Si", 0.3021, 0.0996, 0.0006], ["Si", 0.1993, 0.4035, 0.0002], ["Si", 0.4986, 0.5047, 0.0015], ["Si", 0.4018, 0.802, 0.001], ["Si", 0.6845, 0.9282, 0.9959], ["Si", 0.5962, 0.2252, 0.0007], ["Si", 0.9086, 0.2781, 0.0044], ["Si", 0.8114, 0.5662, 0.9953], ["Si", 0.1023, 0.6952, 0.9998], ["Ta", 0.36, 0.9863, 0.6893], ["O", 0.0628, 0.8878, 0.5584], ["N", 0.5546, 0.9879, 0.7032], ["O", 0.9864, 0.6435, 0.6123], ["Ta", 0.4762, 0.4287, 0.7408], ["O", 0.2867, 0.6106, 0.6097], ["La", 0.0051, 0.5261, 0.904], ["N", 0.8172, 0.3753, 0.8632], ["O", 0.8686, 0.411, 0.9742], ["Ta", 0.8791, 0.8463, 0.8509], ["N", 0.2541, 0.2502, 0.9698], ["O", 0.9821, 0.3965, 0.6553], ["O", 0.0145, 0.334, 0.4568], ["O", 0.9873, 0.161, 0.596], ["N", 0.1396, 0.6091, 0.6861], ["N", 0.849, 0.0394, 0.8687], ["O", 0.9963, 0.1355, 0.6987], ["La", 0.662, 0.4066, 0.5282], ["O", 0.4826, 0.381, 0.584], ["La", 0.4956, 0.0017, 0.5221], ["N", 0.5555, 0.369, 0.9687], ["O", 0.6774, 0.8525, 0.9489], ["O", 0.3513, 0.8344, 0.555], ["O", 0.0319, 0.7253, 0.8612], ["La", 0.2968, 0.5929, 0.5244], ["O", 0.7315, 0.1025, 0.653], ["O", 0.5037, 0.9592, 0.8151], ["O", 0.762, 0.342, 0.605], ["Ta", 0.9689, 0.0135, 0.7482], ["O", 0.3555, 0.9507, 0.9741], ["O", 0.2345, 0.3939, 0.4829], ["N", 0.5555, 0.8523, 0.4629], ["N", 0.7362, 0.2522, 0.4641], ["O", 0.0225, 0.5191, 0.7728], ["N", 0.8839, 0.8439, 0.79], ["O", 0.7027, 0.6045, 0.5658], ["La", 0.6007, 0.9879, 0.8926], ["La", 0.1201, 0.7251, 0.7749], ["O", 0.4453, 0.5714, 0.693], ["Ta", 0.6497, 0.1754, 0.7173], ["O", 0.7962, 0.3051, 0.7081], ["La", 0.3485, 0.1218, 0.7998], ["Ta", 0.9452, 0.7129, 0.6742], ["O", 0.7935, 0.6173, 0.9438], ["O", 0.7696, 0.0493, 0.7502], ["O", 0.1128, 0.4466, 0.5609], ["Ta", 0.9324, 0.2196, 0.8527], ["O", 0.9549, 0.2267, 0.7908], ["Ta", 0.8782, 0.2336, 0.6393], ["La", 0.6181, 0.5043, 0.902], ["N", 0.1075, 0.2875, 0.8789], ["Ta", 0.2877, 0.2844, 0.906], ["N", 0.1449, 0.5472, 0.9698], ["La", 0.6345, 0.8341, 0.767], ["La", 0.8058, 0.444, 0.7753], ["Ta", 0.3081, 0.6954, 0.6682], ["O", 0.8508, 0.9505, 0.4591], ["La", 0.6539, 0.5567, 0.6392], ["O", 0.4539, 0.6547, 0.9746], ["O", 0.2891, 0.1291, 0.7216], ["O", 0.6698, 0.9475, 0.5733], ["O", 0.817, 0.605, 0.7041], ["N", 0.443, 0.1501, 0.4615], ["N", 0.5684, 0.2669, 0.7678], ["O", 0.1409, 0.0584, 0.4587], ["N", 0.2368, 0.8806, 0.6463], ["N", 0.7933, 0.8058, 0.6414], ["Ta", 0.1247, 0.4921, 0.6208], ["O", 0.4239, 0.0747, 0.63], ["O", 0.2762, 0.1069, 0.5571], ["O", 0.0501, 0.8459, 0.975], ["O", 0.6864, 0.5571, 0.458], ["N", 0.5252, 0.3207, 0.682], ["O", 0.9535, 0.138, 0.9759], ["O", 0.5848, 0.5621, 0.7715], ["Ta", 0.6445, 0.9224, 0.6358], ["N", 0.9572, 0.6567, 0.466], ["N", 0.0048, 0.8531, 0.7135], ["O", 0.7025, 0.7708, 0.858], ["O", 0.335, 0.8181, 0.7246], ["N", 0.2423, 0.3426, 0.646], ["O", 0.6407, 0.0857, 0.9727], ["O", 0.3909, 0.1441, 0.8807], ["La", 0.1117, 0.3428, 0.7213], ["O", 0.308, 0.3967, 0.7664], ["O", 0.3791, 0.4436, 0.8906], ["Ta", 0.4153, 0.2762, 0.6314], ["Ta", 0.2238, 0.9383, 0.5846], ["O", 0.5082, 0.7811, 0.6418], ["O", 0.1286, 0.998, 0.786], ["La", 0.0982, 0.232, 0.5264], ["La", 0.8547, 0.774, 0.5491], ["O", 0.4722, 0.4911, 0.4852], ["N", 0.2579, 0.743, 0.4626]]}, "definitions": "The barrier for holes is the channel's valence edge less the insulator's, and that for electrons is the insulator's conduction edge less the channel's. By our own rule, the glass's valence edge passes over one filled level for every 20 anions, which in oxides usually puts it 0.2 to 0.7 eV under the highest, and with nitrogen can put it further. Its conduction edge passes over up to as many empty levels that are spread over fewer than ten atoms.", "run_times": ["r²SCAN and HSE06 on the channel's crystal in our DFT code (8 atoms): 9 s on 16 vCPUs (AMD EPYC).", "melt, quench and vibrations of the glass with PET-MAD, 6 runs (93 atoms): 2,244 to 2,349 s each on 4 vCPUs (AMD EPYC).", "r²SCAN relaxation of the glass in our DFT code, 6 runs (93 atoms): 164 to 508 s each on 16 vCPUs (AMD EPYC, Intel Xeon).", "levels of the glass in our DFT code, once with HSE06 and twice with dielectric-dependent PBE0, 6 runs (93 atoms): 208 to 1,402 s each on 16 vCPUs (AMD EPYC, Intel Xeon).", "melt and quench of the insulator on the channel with PET-MAD, 10 runs (224 atoms): 873 to 1,614 s each on 16 vCPUs (AMD EPYC).", "r²SCAN relaxation of the stack in our DFT code, 10 runs (224 atoms): 116 to 473 s each on 16 vCPUs (AMD EPYC, Intel Xeon)."]}